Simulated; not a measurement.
{"formula": "Sb2Se3", "space_group": "Pnma", "property": "point defect", "of": {"defect": "interstitial Sb"}, "method": {"name": "DD-RSH-CAM supercell at one k-point, with the atoms held where r²SCAN+rVV10 left them after a search in PBEsol, and corrected for its size", "program": "VASP 6.6.1, with our DFT code for the band gap and the permittivities, our DFT code for the step to the valence-band top, and pydefect 0.10.1 for the correction", "known_error": "This sort of defect wasn't checked systematically, but donors' levels deeper than 0.1 eV were 0.4 eV from measured ones on average, and anion vacancies' 0.2 eV. Any check of this hybrid's levels against measurement, here or in the notes, used r²SCAN's step from the supercell's highest filled level to the valence-band top. None was repeated with the hybrid's own step, which is used here. That step is calculated in our DFT code, and is taken to be the same in VASP."}, "notes": ["Charges from +3 to −1 were calculated, in a supercell of 60 atoms whose images lie 11.5 Å apart. There, at one mean-value k-point, away from Γ, VASP relaxed 22 defect structures with PBEsol, and then, with r²SCAN+rVV10, the best at each charge that the defect held. A relaxation stops, often at its first step in the second functional, once it is predicted to gain under 4 meV more in the first or 8 meV in the second, and that gain is counted. One that runs out of steps may have up to 50 meV left. The size correction (after Kumagai and Oba) uses a static permittivity of 11.5 to 16.3 by axis.", "Only its likeliest places were calculated, so a lower one may have been missed. Only the nearest neighbours are listed, so longer bonds may be left out.", "The remaining notes are on the crystal's structure and ground state.", "A crystal with this formula and space group has been made, but this one began from another, predicted structure, and needn't have the same arrangement of atoms.", "Without spin–orbit coupling, a narrow gap in r²SCAN+rVV10 of a compound of Sb, Te, Hg or Tl can be too wide as well as too narrow."], "caution": "Some of these results are doubtful; see the notes after them.", "values": {"host_band_gap_eV": 0.98, "stable_charges": [3, 1, -1], "further_charges_may_be_stable": true, "transition_levels": [{"charges": "+3/+1", "above_valence_band_eV": 0.12, "below_conduction_band_eV": 0.86}, {"charges": "+1/-1", "above_valence_band_eV": 0.87, "below_conduction_band_eV": 0.11}]}, "structure": {"cell": {"a": 12.557, "b": 3.818, "c": 12.446}, "sites": [["Sb", "4c", 0.0339, 0.25, 0.2383], ["Sb", "4c", 0.2453, 0.25, 0.442], ["Se", "4c", 0.1109, 0.25, 0.961], ["Se", "4c", 0.2403, 0.25, 0.2336], ["Se", "4c", 0.485, 0.25, 0.8837]], "relaxed_in": "r²SCAN+rVV10", "starting_structure": "a calculated one from the Alexandria database"}, "ground_state": {"method": "r²SCAN+rVV10", "program": "our DFT code", "energy_above_hull_meV_per_atom": 67, "magnetic_order": "none"}, "notes_on_the_results": {"notes": ["The perfect crystal gains by a distortion that a defect or a carrier set off in another calculation, so it is probably unstable at 0 K, and these numbers are for the undistorted form.", "VASP then ran DD-RSH-CAM on five of the defect's structures and on the perfect cell, with the atoms held. Those are the states that were stable in r²SCAN or might become so, and the hybrid hasn't tested any other charge. The valence-band top is the perfect cell's highest level, moved by DD-RSH-CAM's own step from its k-point to the true top, and the gap of 1.0 eV is DD-RSH-CAM's by our DFT code. These values leave out spin–orbit coupling, which narrows the ground state's gap by 0.07 eV. The step from the perfect cell's highest filled level to the valence-band top is 0.25 eV, by two DD-RSH-CAM runs in our DFT code on r²SCAN+rVV10's structures: the perfect supercell at its one k-point, and the crystal's own cell on a k-mesh. Having only one k-point shifts that level, usually downwards through the exact exchange, and counting the step from it cancels that error. DD-RSH-CAM's share of exact exchange falls from 100% at short range to 10% at long range, which is the inverse of the crystal's electronic permittivity, and is half way between at 0.4 Å.", "As the Fermi level rises through the gap, the defect's charge goes from +3 to +1, then −1. (+3/+1) lies 0.12 eV above the valence-band top and 0.86 eV below the conduction-band bottom. It takes more than one electron at once (negative U), and there the charge +2 lies 0.16 eV higher. (+1/−1) lies 0.87 eV above the valence-band top and 0.11 eV below the conduction-band bottom. It takes more than one electron at once, but there the charge 0 lies 0.03 eV higher, so near that a negative U isn't shown.", "Counting from the valence-band top, the study from r²SCAN+rVV10's energies, in HSE06's gap of 0.9 eV, has (+3/+1) at 0.04 eV; (+1/0) at 0.75 eV. That puts (+3/+1) 0.85 eV and (+1/0) 0.13 eV below HSE06's conduction-band bottom.", "At a charge of +3, it has 3 Se at 2.61 to 2.66 Å and 1 Sb at 3.08 Å. At a charge of +1, it has 4 Se at 2.69 to 3.15 Å and 3 Sb at 3.01 to 3.18 Å. At a charge of −1, it has 1 Se at 2.55 Å and 2 Sb at 2.91 Å, and one Sb atom has moved 0.9 Å away from it.", "At a charge of +3, +1 and −1 at least one starting structure didn't settle, or rearranged the whole cell, and is left out. That near the valence-band top, and at so high a charge, (+3/+1) may not lie in the gap at all, given the error of the correction for the cell's size. The search stops at a charge of +3, though the defect has more electrons to lose. So a level may be missing where the Fermi level is low. Not every starting structure settled in the search for a distortion that traps an electron at a charge of +3, so a lower state at a charge of +2 may have been missed.", "The level (+1/−1) lies so near the conduction-band bottom that the charge −1 may not be stable.", "The remaining notes are on the crystal's structure and ground state.", "The crystal lies 67 meV per atom above another structure of this formula, a measured one (COD 1537807) in space group Pnma too but with its atoms arranged differently."]}, "run_times": {"this_property": ["Our DFT code, r²SCAN DFPT permittivity and Born charges with their ground state (20 atoms, 90 k-points, further k-points of its own for the field's response): 4.5 min on 16 vCPUs (Intel Xeon).", "Our DFT code, RPA@r²SCAN dielectric matrix at one q-point with its ground state (20 atoms, 2 k-points, 2,489 empty bands, 100 eV screening cutoff): 4.1 min on 16 vCPUs (Intel Xeon).", "Our DFT code, DD-RSH-CAM single point (20 atoms, 32 k-points): 7.6 min on 32 vCPUs (Intel Xeon).", "Our DFT code, DD-RSH-CAM's screened stand-in single point with band energies (20 atoms, 32 k-points, bands at 1 k-point): 6.6 min on 32 vCPUs (Intel Xeon).", "Our DFT code, r²SCAN single point (20 atoms, 20 k-points): 20 s on 4 vCPUs (AMD EPYC).", "Our DFT code, r²SCAN single point (20 atoms, 90 k-points): 13 s on 16 vCPUs (AMD EPYC).", "Our DFT code, r²SCAN single point with band energies (20 atoms, 40 k-points, bands at 74 k-points): 32 s on 16 vCPUs (AMD EPYC).", "Our DFT code, r²SCAN single point with band energies, 2 runs (20 atoms, bands at 4 k-points): 17 s (32 k-points) and 30 s (40 k-points) on 4 vCPUs (AMD EPYC).", "Our DFT code, HSE06 single point with band energies (20 atoms, 32 k-points, bands at 1 k-point): 3.0 min on 32 vCPUs (AMD EPYC).", "Our DFT code, r²SCAN DFPT Γ-point phonons, permittivity and Born charges with their ground state (20 atoms, 90 k-points, further k-points of its own for the field's response): 4.6 min on 16 vCPUs (Intel Xeon).", "pydefect, finite-size charge corrections, 28 runs: 2 to 3 s each on 4 vCPUs, summing to 68 s.", "Our DFT code, DD-RSH-CAM single point of the perfect supercell for the step to the valence-band top (60 atoms, 1 k-point): 48 s on 16 vCPUs (Intel Xeon).", "Our DFT code, DD-RSH-CAM single point with band edges for the step to the valence-band top (20 atoms, 28 k-points): 87 s on 16 vCPUs (Intel Xeon).", "Its runs, timed or not, include those on the perfect crystal, and the semilocal search for the defect's structures."]}}